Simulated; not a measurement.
{"formula": "LaBi2O4I", "space_group": "P4/mmm", "property": "lattice thermal conductivity", "of": {"temperature_K": 300}, "method": {"name": "the phonons' Boltzmann equation with three-phonon, four-phonon and isotope scattering, and wave-like tunnelling between branches, on forces from r²SCAN", "program": "The DFT code, phono3py 4.13 and FourPhonon 1.3, with our own scripts for the force constants", "known_error": "In our test of r²SCAN near 300 K on 44 crystals that are bonded in three dimensions, it lay typically 13% above single crystals' measured values and 50% above polycrystals', and one in ten was off by a factor of 2."}, "notes": ["The conductivity is a mean over directions, for the perfect lattice as it is at 0 K, whether or not that survives to this temperature.", "The force constants were fitted to the forces in 90 randomly displaced supercells, with Born charges found by perturbation theory with r²SCAN.", "The strongest bonds set the cubic forces' share, which says little of a loosely held atom.", "The carriers' medians are weighted by the heat that each mode carries, and that of the free path needn't be the product of the other two. These medians follow whichever modes still carry the heat, so more scattering can raise them.", "The carriers' speed along a direction is only its part that way, and the figures that name no direction are of the mean.", "Branches are counted from the lowest at each wavevector.", "The phonons' mesh has 1,125 wavevectors, and a listed mode's share of the heat is that of all its equivalent wavevectors together. The modes nearest Γ also stand for the longer waves that the mesh misses, so their shares, and those of the lowest frequencies, depend on the mesh. The four-phonon rates are sampled at random, so the lifetime and share of a mode that is scattered mostly that way can be far off.", "Tunnelling between branches is in the conductivity, and is left out of the shares of the heat and of the medians.", "Wavevectors q are in the reciprocal axes of the conventional cell.", "The vibrations are calculated without spin–orbit coupling, which can shift them with such heavy atoms.", "The remaining notes are on the crystal's structure and ground state.", "The gap in r²SCAN is typically 20 to 30% too narrow, by our tests.", "With spin–orbit coupling a gap in r²SCAN is usually too narrow, so it needn't be nearer the real one than the gap without."], "structure": {"cell": {"a": 4.008, "c": 9.791}, "sites": [["La", "1a", 0, 0, 0], ["Bi", "2h", 0.5, 0.5, 0.2607], ["O", "4i", 0, 0.5, 0.1539], ["I", "1b", 0, 0, 0.5]], "relaxed_in": "r²SCAN", "starting_structure": "a measured one from the Crystallography Open Database"}, "values": {"conductivity_W_per_m_K": 4.8, "conductivity_by_axis_W_per_m_K": {"a": 6.7, "b": 6.7, "c": 1.2}, "isotopically_pure_conductivity_W_per_m_K": 4.8, "conductivity_in_100_nm_grains_W_per_m_K": 3.8, "conductivity_by_axis_within_one_100_nm_grain_W_per_m_K": {"a": 5.3, "b": 5.3, "c": 0.74}, "frequency_below_which_heat_is_carried_in_100_nm_grains_cm-1": {"50%": 70, "90%": 281}, "percent_of_heat_by_the_lowest_three_branches_in_100_nm_grains": 43, "lattice_thermal_diffusivity_mm2_per_s": 2.6, "isochoric_heat_capacity_MJ_per_m3_K": 1.85, "heat_carriers": {"median_free_path_nm": 16, "median_speed_km_per_s": 1.9, "median_lifetime_ps": 9.8, "percent_of_heat_capacity_that_carries_half_the_heat": 5.2}, "heat_carriers_along_the_best_direction": {"median_speed_km_per_s": 1.6, "median_lifetime_ps": 9.1, "percent_of_heat_capacity_that_carries_half_the_heat": 3.9}, "heat_carriers_along_the_worst_direction": {"median_speed_km_per_s": 1.7, "median_lifetime_ps": 32, "percent_of_heat_capacity_that_carries_half_the_heat": 0.13}, "frequency_below_which_heat_is_carried_cm-1": {"50%": 63, "90%": 244}, "percent_of_heat_by_frequency_cm-1": {"0 to 50": 40, "50 to 100": 39, "100 to 150": 7, "150 to 200": 3, "200 to 250": 1, "250 to 300": 3, "300 to 350": 4, "over 350": 3}, "percent_of_heat_by_branch": {"1": 15, "2": 22, "3": 16, "4": 7, "5": 6, "6": 5, "7 to 24": 29}, "modes_that_carry_the_most_heat": [{"branch": 2, "at": "q = (1/15, 0, 0)", "equivalent_wavevectors": 4, "frequency_cm-1": 16, "speed_km_per_s": 2.7, "lifetime_ps": 160, "percent_of_heat": 4.0}, {"branch": 3, "at": "q = (1/15, 0, 0)", "equivalent_wavevectors": 4, "frequency_cm-1": 24, "speed_km_per_s": 4.2, "lifetime_ps": 41, "percent_of_heat": 2.5}, {"branch": 1, "at": "q = (1/15, 0, 1/5)", "equivalent_wavevectors": 8, "frequency_cm-1": 19, "speed_km_per_s": 2.0, "lifetime_ps": 85, "percent_of_heat": 2.4}, {"branch": 3, "at": "q = (1/15, 0, 1/5)", "equivalent_wavevectors": 8, "frequency_cm-1": 30, "speed_km_per_s": 3.2, "lifetime_ps": 26, "percent_of_heat": 1.8}, {"branch": 3, "at": "q = (1/15, 1/15, 0)", "equivalent_wavevectors": 4, "frequency_cm-1": 35, "speed_km_per_s": 4.0, "lifetime_ps": 32, "percent_of_heat": 1.5}, {"branch": 3, "at": "q = (1/15, 1/15, 1/5)", "equivalent_wavevectors": 8, "frequency_cm-1": 38, "speed_km_per_s": 3.4, "lifetime_ps": 20, "percent_of_heat": 1.4}, {"branch": 2, "at": "q = (2/15, 1/15, 1/5)", "equivalent_wavevectors": 16, "frequency_cm-1": 32, "speed_km_per_s": 2.1, "lifetime_ps": 30, "percent_of_heat": 1.3}, {"branch": 2, "at": "q = (1/15, 1/15, 0)", "equivalent_wavevectors": 4, "frequency_cm-1": 18, "speed_km_per_s": 2.2, "lifetime_ps": 82, "percent_of_heat": 1.2}], "heat_capacity_weighted_anharmonic_linewidth_percent_of_frequency": 3.5, "cubic_forces_at_classical_thermal_displacements_percent_of_harmonic": 16, "four_phonon_percent_of_heat_carrying_phonons_scattering": 17, "tunnelling_percent_of_conductivity": 4}, "ground_state": {"method": "r²SCAN", "program": "dft", "energy_above_hull_meV_per_atom": 0, "magnetic_order": "none"}, "notes_on_the_results": {"notes": ["The conductivity would be 31% higher without four-phonon scattering, and 2% lower in the relaxation-time approximation.", "Our own correction for the longest sound waves, which phono3py's mesh samples poorly, gives 7% of the conductivity.", "The grains' walls are taken to scatter every phonon. The conductivity in grains includes 0.21 W/(m K) of tunnelling, which was calculated again with the walls' scattering added to the modes' widths. The values by axis within one grain include tunnelling.", "Tunnelling isn't calculated again for the mean values without four-phonon scattering and with one isotope of each element, but is held at 0.20 W/(m K).", "By the fitted force constants, the lowest optical mode at Γ is 48 cm⁻¹, moving the atoms mostly perpendicular to c, with 81% of its kinetic energy on I and 17% on Bi; and the lowest mode of the waves that double the cell, at Z, is 25 cm⁻¹, moving the atoms mostly perpendicular to c, with 72% of its kinetic energy on Bi and 20% on La. Under 40 cm⁻¹ the fit can be off by tens of cm⁻¹, and can hide a weak instability. A mode can be low because its atoms are heavy, so these shares needn't show which atom is held most loosely.", "A separate calculation of its harmonic spectrum, by frozen waves, found no imaginary mode at its own wavevectors."]}, "run_times": {"this_property": ["Drawing of randomly displaced supercells: 1 s on 4 vCPUs (AMD EPYC).", "r²SCAN single point, 82 runs: from 17 s (24 atoms, 12 k-points) to 41 s (40 atoms, 8 k-points) on 4 vCPUs (AMD EPYC), summing to 38 min.", "r²SCAN single point, 12 runs: from 12 s (24 atoms, 36 k-points) to 25 s (40 atoms, 3×3×3 k-mesh) on 16 vCPUs (AMD EPYC), summing to 3.2 min.", "r²SCAN DFPT permittivity and Born charges with their ground state (8 atoms, 100 k-points, further k-points of its own for the field's response): 51 s on 4 vCPUs (AMD EPYC).", "phono3py and FourPhonon, phonon Boltzmann transport with three-phonon scattering and randomly sampled four-phonon processes, after a fit of force constants to given forces (8 atoms, 1,125 three-phonon q-points): 2.2 min on 16 vCPUs (Intel Xeon).", "Together these used 4.0 vCPU-hours."]}}